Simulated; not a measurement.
{"formula": "C19H17ClO", "space_group": "P2_1", "property": "effective masses", "method": {"name": "r²SCAN+rVV10 without spin–orbit coupling or phonons, as the bare bands' conductivity masses, averaged over each edge's carriers at 300 K", "program": "The DFT code and BoltzTraP2 26.3.1"}, "notes": ["A carrier's mass is the harmonic mean over directions.", "The distance to the next band is the least at one k-point, among the states within 0.1 eV of the edge.", "A density-of-states mass gives the effective density of states at 300 K, and can lie under the conductivity mass where a band isn't parabolic.", "Values are capped at 50 mₑ. A heavier mass is only rough, and the interpolation's noise can make it far too light.", "The remaining notes are on the crystal's structure and ground state.", "In a crystal of molecules, the gap in r²SCAN+rVV10 was typically 35 to 45% narrower than by G₀W₀ in our tests."], "values": {"electron_mass_mₑ": 22, "electron_masses_by_direction_mₑ": {"along b": 14, "at 13° from c": 25, "at 13° from the normal to the bc plane": 43}, "electron_density_of_states_mass_mₑ": 14, "effective_density_of_conduction_states_at_300_K_per_cm3": 1.3e+21, "conduction_bottom_at": "Γ", "distance_to_the_next_conduction_band_eV": 0.0, "hole_mass_mₑ": 29, "hole_masses_by_direction_mₑ": {"along a": 17, "along b": 23, "normal to the ab plane": "over 50"}, "hole_density_of_states_mass_mₑ": 11, "effective_density_of_valence_states_at_300_K_per_cm3": 8.9e+20, "valence_top_at": "Γ", "distance_to_the_next_valence_band_eV": 0.0}, "structure": {"cell": {"a": 5.714, "b": 7.878, "c": 16.52, "beta": 96.95}, "sites": [["C", "2a", 0.0171, 0, 0.1653], ["C", "2a", 0.0751, 0.7116, 0.3542], ["C", "2a", 0.0587, 0.2098, 0.4887], ["C", "2a", 0.1002, 0.297, 0.9397], ["C", "2a", 0.1177, 0.7177, 0.0738], ["C", "2a", 0.1528, 0.4376, 0.8941], ["C", "2a", 0.1421, 0.2046, 0.413], ["C", "2a", 0.182, 0.3028, 0.5519], ["C", "2a", 0.183, 0.9184, 0.8269], ["C", "2a", 0.2397, 0.9241, 0.1796], ["C", "2a", 0.286, 0.7816, 0.1336], ["C", "2a", 0.3449, 0.2929, 0.3983], ["C", "2a", 0.3803, 0.3963, 0.5374], ["C", "2a", 0.3908, 0.9149, 0.7985], ["C", "2a", 0.4242, 0.9881, 0.2411], ["C", "2a", 0.4248, 0.1346, 0.2787], ["C", "2a", 0.4418, 0.2779, 0.3195], ["C", "2a", 0.427, 0.9287, 0.7108], ["C", "2a", 0.4593, 0.3921, 0.4615], ["H", "2a", -0.0238, 0.1093, 0.2009], ["H", "2a", 0.0538, 0.5785, 0.3705], ["H", "2a", 0.1003, 0.6415, 0.5026], ["H", "2a", 0.0192, 0.9313, 0.7865], ["H", "2a", 0.0466, 0.1301, 0.3645], ["H", "2a", 0.0813, 0.7229, 0.2888], ["H", "2a", 0.155, 0.608, 0.038], ["H", "2a", 0.1695, 0.9074, 0.8917], ["H", "2a", 0.2385, 0.7599, 0.3875], ["H", "2a", 0.3249, 0.4967, 0.9049], ["H", "2a", 0.2568, 0.9413, 0.6729], ["H", "2a", 0.3844, 0.9643, 0.5475], ["H", "2a", 0.4573, 0.7207, 0.1443], ["H", "2a", 0.4236, 0.4053, 0.7438], ["H", "2a", 0.4703, 0.4717, 0.5865], ["H", "2a", 0.473, 0.5444, 0.2993], ["H", "2a", 0.4497, 0.3996, 0.1589], ["O", "2a", 0.122, 0.3105, 0.6289], ["Cl", "2a", 0.3122, 0.2185, 0.0147]], "relaxed_in": "r²SCAN+rVV10", "starting_structure": "a measured one from the Crystallography Open Database"}, "ground_state": {"method": "r²SCAN+rVV10", "program": "dft", "energy_above_hull_meV_per_atom": 232, "magnetic_order": "none"}, "notes_on_the_results": {"notes": ["Holes, whose edge lies at Γ: 17.1 mₑ along a, 23.2 along b and 780 normal to the ab plane, with a harmonic mean of 29.1. Their density-of-states mass, with all bands and valleys, is 10.8 mₑ. At the edge's own wavevector, the next band lies 0.06 eV lower. Among the states within 0.1 eV of the edge, that vertical distance falls to zero.", "The remaining notes are on the crystal's structure and ground state.", "Its volume ends 8% smaller than in the measured structure from which it began. The calculation leaves out thermal and zero-point expansion."], "on_the_method": {"known_error": "We have no test on crystals of molecules or on bands as narrow as its electrons' and holes', whose masses depend strongly on the functional, and whose real carriers often hop as small polarons."}}, "run_times": {"this_property": ["r²SCAN+rVV10 single point with band energies, 5 runs (76 atoms, 12 k-points): from 13 s (bands at 1 k-point) to 2.1 min (bands at 320 k-points) on 16 vCPUs, summing to 6.0 min.", "BoltzTraP2, band interpolation and Boltzmann transport (76 atoms, 10 bands, 102 irreducible k-points): 4 s on 4 vCPUs (AMD EPYC).", "Together these used 95 vCPU-minutes."]}}